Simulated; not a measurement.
{"formula": "NbCoRuIn", "space_group": "F-43m", "property": "altermagnetism and spin splitting", "method": {"name": "r²SCAN", "program": "dft", "known_error": "Its classing of a given order agreed with a second analysis for all 137 antiferromagnets in our tests, so it is as sure as the calculated order and structure."}, "notes": ["The remaining notes are on the crystal's structure and ground state.", "r²SCAN puts the magnetic metals Cr, Fe and Co too low in energy beside many of their compounds, so one that has been made can seem unstable, most of all where that element is among its competing phases.", "r²SCAN can give a metal moments that are too large, or that the real one lacks, and can choose the wrong order."], "values": {"is_altermagnet": false, "largest_spin_moment_within_a_sphere_μB": 1.57}, "structure": {"cell": {"a": 6.273}, "sites": [["Nb", "4a", 0, 0, 0], ["Co", "4c", 0.25, 0.25, 0.25], ["Ru", "4d", 0.75, 0.75, 0.75], ["In", "4b", 0.5, 0.5, 0.5]], "relaxed_in": "r²SCAN", "starting_structure": "a calculated one from the Open Quantum Materials Database"}, "ground_state": {"method": "r²SCAN", "program": "dft", "energy_above_hull_meV_per_atom": 49, "magnetic_order": "antiferromagnetic"}, "notes_on_the_results": {"notes": ["In the calculated order, spins are opposed in 2/3 of the Co–Co pairs at 4.44 Å and in none at 6.27 Å. The real crystal's pattern can be another.", "It isn't an altermagnet, since a translation takes one spin's atoms to the other's, which makes the two spins' bands the same at every k-point. None of the orders that were searched is one."]}}